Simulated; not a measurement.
{"formula": "HfSbS", "space_group": "C2/m", "property": "relaxed structure and formation energy", "method": {"name": "r²SCAN", "program": "dft", "known_error": "On compounds other than oxides and halides in our tests, it missed measured formation enthalpies by 0.06 eV per atom and volumes by 1.6% on average. Its competing phases and elements may have used any of our builds. Put on one zero, their energies agreed within 0.13 meV per atom in nine of ten, but about one magnetic run in fifty ended in another state."}, "notes": ["The values with spin–orbit coupling rest on a further run, with no atom moved. All the others leave it out.", "The hull is built from a list of measured and predicted phases of these elements, in the same method. Most of those were relaxed by a learned potential and then loosely by DFT, which in a few left the potential's cell as it was.", "In our tests the cohesive energies of 22 transition metals missed by 0.4 eV per atom on average, and a compound carries its elements' errors in proportion.", "The states at the Fermi level are averaged over about 0.1 eV.", "The formation energy is relative to hcp Hf, rhombohedral Sb and orthorhombic S₈.", "Our list of phases has no other structure of this formula, so none was compared."], "values": {"formation_energy_eV_per_atom": -1.058, "energy_above_hull_meV_per_atom": 80, "cohesive_energy_eV_per_atom": 5.01, "band_gap_eV": 0.0, "states_at_fermi_level_per_eV_per_atom": 0.3, "unenhanced_sommerfeld_coefficient_mJ_per_K2_per_mol_of_atoms": 0.7, "density_g_per_cm3": 7.81, "volume_Å3_per_atom": 23.56, "magnetic_order": "none", "formation_energy_with_spin_orbit_eV_per_atom": -1.059, "band_gap_with_spin_orbit_eV": 0.0, "states_at_fermi_level_with_spin_orbit_per_eV_per_atom": 0.3, "dimensions_of_bonding": 3, "is_polar": false, "nearest_neighbours_Å": {"Hf–S": 2.53, "Hf–Sb": 3.01}, "neighbours": {"Hf": "3 S at 2.53 Å, 4 Sb (2 at 3.01 and 2 at 3.05 Å) and 4 Hf (2 at 3.58 and 2 at 3.69 Å)", "Sb": "4 Hf (2 at 3.01 and 2 at 3.05 Å) and 2 Sb at 3.02 and 3.08 Å", "S": "3 Hf at 2.53 Å"}, "lowest_mixture_of_other_formulas": [{"formula": "Hf5S8", "space_group": "R-3m", "share_of_atoms": 0.542, "formation_energy_eV_per_atom": -1.776, "structure_is_by_analogy": true}, {"formula": "HfSb2", "space_group": "Pnnm", "share_of_atoms": 0.375, "formation_energy_eV_per_atom": -0.47, "structure_is_from": "the Materials Project"}, {"formula": "Sb", "share_of_atoms": 0.083}], "energy_above_that_mixture_meV_per_atom": 80}, "structure": {"cell": {"a": 13.638, "b": 3.58, "c": 6.084, "beta": 107.87}, "sites": [["Hf", "4i", 0.1462, 0, 0.0741], ["Sb", "4i", 0.4926, 0, 0.7426], ["S", "4i", 0.2224, 0, 0.7435]], "relaxed_in": "r²SCAN", "before_relaxation": {"source": "a calculated one from the Alexandria database", "space_group": "C2/m", "cell": {"a": 13.845, "b": 3.423, "c": 6.353, "beta": 107.17}, "sites": [["Hf", "4i", 0.1489, 0, 0.0647], ["Sb", "4i", 0.4908, 0, 0.742], ["S", "4i", 0.2205, 0, 0.7444]]}}, "notes_on_the_results": {"notes": ["DFT reaches this structure both by itself and after a learned potential has taken the relaxation's first steps. No distortion of lower symmetry was looked for, except any that an order of spins or orbitals brings, so the crystal may be unstable against one.", "Through its 3 S, Hf shares edges with 2 Hf, and corners with 2 Hf (Hf–S–Hf 90°). That count leaves out Sb.", "No lower state came from starting with parallel spins.", "Its electrons could fill whole bands, but these overlap the next by at least 1.46 eV."]}, "run_times": {"relaxation_and_ground_state": ["The learned potential PET-MAD, first guess at the structure, which DFT may not use (6 atoms): 13 s on 4 vCPUs (AMD EPYC).", "r²SCAN single point, 6 runs (6 atoms): from 11 s (240 k-points, light settings) to 29 s (648 k-points) on 4 vCPUs (Intel Xeon), summing to 2.1 min.", "r²SCAN relaxation, 3 runs (6 atoms): from 15 s (288 k-points, 9 steps) to 34 s (300 k-points, 8 steps) on 16 vCPUs (Intel Xeon), summing to 76 s.", "r²SCAN relaxation (6 atoms, 120 k-points, 6 steps): 21 s on 4 vCPUs (Intel Xeon).", "r²SCAN single point with band energies (6 atoms, 405 k-points, bands at 404 k-points): 14 s on 16 vCPUs (Intel Xeon).", "r²SCAN single point with density of states (6 atoms, 135 k-points, 1,080-point k-mesh for the density of states): 9 s on 16 vCPUs (Intel Xeon).", "r²SCAN+SOC single point with density of states (6 atoms, 135 k-points, 1,080-point k-mesh for the density of states): 24 s on 16 vCPUs (Intel Xeon).", "Together these used 44 vCPU-minutes."]}}